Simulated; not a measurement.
{"formula": "MgCO3", "space_group": "R-3c", "property": "lattice thermal conductivity", "of": {"temperature_K": 300}, "method": {"name": "the phonons' Boltzmann equation with three-phonon, four-phonon and isotope scattering, and wave-like tunnelling between branches, on forces from r²SCAN", "program": "The DFT code, phono3py 4.13 and FourPhonon 1.3, with our own scripts for the force constants", "known_error": "In our test of r²SCAN near 300 K on 44 crystals that are bonded in three dimensions, it lay typically 13% above single crystals' measured values and 50% above polycrystals', and one in ten was off by a factor of 2."}, "notes": ["The crystal is taken as perfectly ordered, and any mixing of its elements on one kind of site, as in a solid solution, would usually lower the conductivity, and greatly if their masses differ widely.", "The conductivity is a mean over directions, for the perfect lattice as it is at 0 K, whether or not that survives to this temperature.", "The force constants were fitted to the forces in 96 randomly displaced supercells, with Born charges found by perturbation theory with r²SCAN.", "The strongest bonds set the cubic forces' share, which says little of a loosely held atom.", "The carriers' medians are weighted by the heat that each mode carries, and that of the free path needn't be the product of the other two. These medians follow whichever modes still carry the heat, so more scattering can raise them.", "Branches are counted from the lowest at each wavevector.", "The phonons' mesh has 1,089 wavevectors, and a listed mode's share of the heat is that of all its equivalent wavevectors together. The modes nearest Γ also stand for the longer waves that the mesh misses, so their shares, and those of the lowest frequencies, depend on the mesh.", "Tunnelling between branches is in the conductivity, and is left out of the shares of the heat and of the medians.", "The grains' walls are taken to scatter every phonon. The values by axis within one grain have the bulk crystal's tunnelling.", "Wavevectors q are in the reciprocal axes of the conventional cell.", "The remaining notes are on the crystal's structure and ground state.", "The gap in r²SCAN is typically 20 to 30% too narrow, by our tests."], "caution": "The crystal's structure or ground state is in some doubt; see the notes after the results.", "values": {"conductivity_W_per_m_K": 18, "conductivity_by_axis_W_per_m_K": {"a": 18, "b": 18, "c": 18}, "isotopically_pure_conductivity_W_per_m_K": 18, "conductivity_in_100_nm_grains_W_per_m_K": 14, "conductivity_by_axis_within_one_100_nm_grain_W_per_m_K": {"a": 14, "b": 14, "c": 13}, "frequency_below_which_heat_is_carried_in_100_nm_grains_cm-1": {"50%": 176, "90%": 284}, "percent_of_heat_by_the_lowest_three_branches_in_100_nm_grains": 60, "lattice_thermal_diffusivity_mm2_per_s": 6.7, "isochoric_heat_capacity_MJ_per_m3_K": 2.66, "heat_carriers": {"median_free_path_nm": 22, "median_speed_km_per_s": 4.0, "median_lifetime_ps": 5.6, "percent_of_heat_capacity_that_carries_half_the_heat": 4.5}, "frequency_below_which_heat_is_carried_cm-1": {"50%": 157, "90%": 276}, "percent_of_heat_by_frequency_cm-1": {"0 to 50": 6, "50 to 100": 18, "100 to 150": 20, "150 to 200": 23, "200 to 250": 15, "250 to 300": 11, "300 to 350": 3, "over 350": 2}, "percent_of_heat_by_branch": {"1": 23, "2": 21, "3": 23, "4": 6, "5": 5, "6": 4, "7 to 30": 18}, "modes_that_carry_the_most_heat": [{"branch": 3, "at": "q = (1/11, 0, 0)", "equivalent_wavevectors": 6, "frequency_cm-1": 71, "speed_km_per_s": 9.3, "lifetime_ps": 12, "percent_of_heat": 2.6}, {"branch": 3, "at": "q = (0, 0, 1/3)", "equivalent_wavevectors": 2, "frequency_cm-1": 54, "speed_km_per_s": 7.2, "lifetime_ps": 53, "percent_of_heat": 2.5}, {"branch": 2, "at": "q = (1/11, 0, 0)", "equivalent_wavevectors": 6, "frequency_cm-1": 42, "speed_km_per_s": 5.7, "lifetime_ps": 21, "percent_of_heat": 1.7}, {"branch": 3, "at": "q = (0, 1/11, 1/3)", "equivalent_wavevectors": 6, "frequency_cm-1": 81, "speed_km_per_s": 7.6, "lifetime_ps": 13, "percent_of_heat": 1.7}, {"branch": 2, "at": "q = (1/11, 0, 1/3)", "equivalent_wavevectors": 6, "frequency_cm-1": 49, "speed_km_per_s": 4.7, "lifetime_ps": 33, "percent_of_heat": 1.6}, {"branch": 3, "at": "q = (1/11, 1/11, 1/3)", "equivalent_wavevectors": 12, "frequency_cm-1": 129, "speed_km_per_s": 8.2, "lifetime_ps": 5.4, "percent_of_heat": 1.3}, {"branch": 1, "at": "q = (1/11, 0, 1/3)", "equivalent_wavevectors": 6, "frequency_cm-1": 45, "speed_km_per_s": 4.5, "lifetime_ps": 26, "percent_of_heat": 1.1}, {"branch": 1, "at": "q = (0, 1/11, 1/3)", "equivalent_wavevectors": 6, "frequency_cm-1": 52, "speed_km_per_s": 4.9, "lifetime_ps": 19, "percent_of_heat": 1.0}], "heat_capacity_weighted_anharmonic_linewidth_percent_of_frequency": 0.95, "cubic_forces_at_classical_thermal_displacements_percent_of_harmonic": 12, "four_phonon_percent_of_heat_carrying_phonons_scattering": 12, "tunnelling_percent_of_conductivity": 2}, "measured": ["The measured thermal conductivity of the lattice is 7.95 W/(m K), with its pores saturated with water, at about 306 K, by measurement on a disk, on a polycrystal (Diment and Pratt, USGS Open-File Report 88-690, 1988).", "Defects scatter too, so a real sample's value tends to lie below a perfect crystal's.", "Measured: thermal conductivity 7.32 W/(m K) (polycrystal, 99% dense, 308 K, steady state).", "Measured: thermal conductivity 5.83 W/(m K) (magnesite, polycrystal, 298 K).", "Measured: thermal conductivity 5.83 W/(m K) (magnesite, polycrystal, 298 K, average over crystal orientations).", "Measured: thermal conductivity 5.82 W/(m K) (magnesite, 298 K, natural)."], "structure": {"cell": {"a": 4.636, "c": 14.949}, "sites": [["Mg", "6b", 0, 0, 0], ["C", "6a", 0, 0, 0.25], ["O", "18e", 0.277, 0, 0.25]], "relaxed_in": "r²SCAN", "starting_structure": "a measured one from the Crystallography Open Database"}, "ground_state": {"method": "r²SCAN", "program": "dft", "energy_above_hull_meV_per_atom": 0, "magnetic_order": "none"}, "notes_on_the_results": {"notes": ["The conductivity would be 17% higher without four-phonon scattering, and 2% higher in the relaxation-time approximation.", "Our own correction for the longest sound waves, which phono3py's mesh samples poorly, gives 7% of the conductivity.", "Tunnelling isn't calculated again for the mean values without four-phonon scattering, with one isotope of each element and in grains, but is held at 0.44 W/(m K).", "By the fitted force constants, the lowest optical mode at Γ is 218 cm⁻¹, moving the atoms mostly perpendicular to c, with 82% of its kinetic energy on O and 18% on C; and the lowest mode of the waves that double the cell, at q = (0, 0, 3/2), is 140 cm⁻¹, moving the atoms mostly perpendicular to c, with 62% of its kinetic energy on O, 24% on Mg and 15% on C.", "A separate calculation of its harmonic spectrum, by frozen waves, found no imaginary mode at its own wavevectors.", "The remaining notes are on the crystal's structure and ground state.", "Learned potentials relaxed some other structures of this formula and put them higher, and DFT didn't calculate them, so one may still be lower."]}, "run_times": {"this_property": ["Drawing of randomly displaced supercells: 1 s on 4 vCPUs (AMD EPYC).", "r²SCAN single point, 100 runs: from 6 s (30 atoms, 9 k-points) to 23 s (50 atoms, 12 k-points) on 4 vCPUs (AMD EPYC), summing to 21 min.", "r²SCAN DFPT permittivity and Born charges with their ground state (10 atoms, 100 k-points, further k-points of its own for the field's response): 10 s on 4 vCPUs (AMD EPYC).", "phono3py and FourPhonon, phonon Boltzmann transport with three-phonon scattering and randomly sampled four-phonon processes, after a fit of force constants to given forces (10 atoms, 1,089 three-phonon q-points): 4.0 min on 16 vCPUs (AMD EPYC).", "Together these used 2.5 vCPU-hours."]}}